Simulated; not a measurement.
{"formula": "Sr6P3N", "space_group": "R-3", "property": "effective masses", "method": {"name": "r²SCAN+rVV10 without spin–orbit coupling or phonons, as the bare bands' conductivity masses, averaged over each edge's carriers at 300 K", "program": "The DFT code and BoltzTraP2 26.3.1", "known_error": "We have no test on bands as narrow as its holes', whose masses depend strongly on the functional, and whose real carriers often hop as small polarons, while in our tests the electrons' masses of 12 semiconductors were 8% off HSE06's."}, "notes": ["A carrier's mass is the harmonic mean over directions.", "The distance to the next band is the least at one k-point, among the states within 0.1 eV of the edge.", "Coordinates of k are in the reciprocal axes of the conventional cell.", "The remaining notes are on the crystal's structure and ground state.", "The gap in r²SCAN+rVV10 is typically 20 to 30% too narrow, by our tests."], "values": {"electron_mass_mₑ": 0.28, "electron_masses_by_direction_mₑ": {"in the ab plane": 0.28, "along c": 0.27}, "electron_density_of_states_mass_mₑ": 0.27, "effective_density_of_conduction_states_at_300_K_per_cm3": 3.4e+18, "conduction_bottom_at": "Γ", "distance_to_the_next_conduction_band_eV": 0.83, "hole_mass_mₑ": 6.5, "hole_masses_by_direction_mₑ": {"in the ab plane": 5.2, "along c": 12}, "hole_density_of_states_mass_mₑ": 7.5, "effective_density_of_valence_states_at_300_K_per_cm3": 5.1e+20, "valence_top_at": "zone-boundary point k = (0.5, 0.5, 0)", "distance_to_the_next_valence_band_eV": 0.07}, "structure": {"cell": {"a": 12.554, "c": 13.721}, "sites": [["Sr", "18f", 0.0308, 0.1982, 0.4008], ["Sr", "18f", 0.0307, 0.186, 0.8943], ["P", "18f", 0.0477, 0.2708, 0.1898], ["N", "3a", 0, 0, 0], ["N", "3b", 0, 0, 0.5]], "relaxed_in": "r²SCAN+rVV10", "starting_structure": "a calculated one from the Open Quantum Materials Database"}, "ground_state": {"method": "r²SCAN+rVV10", "program": "dft", "energy_above_hull_meV_per_atom": 55, "magnetic_order": "none"}, "run_times": {"this_property": ["r²SCAN+rVV10 single point with band energies, 6 runs (20 atoms, 3×3×3 k-mesh): from 9 s (bands at 15 k-points) to 41 s (bands at 320 k-points) on 16 vCPUs (AMD EPYC), summing to 2.5 min.", "BoltzTraP2, band interpolation and Boltzmann transport (20 atoms, 9 bands, 403 irreducible k-points): 8 s on 4 vCPUs (AMD EPYC).", "Together these used 41 vCPU-minutes."]}}